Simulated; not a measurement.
{"formula": "InAs", "space_group": "F-43m", "property": "band gap under pressure", "method": {"name": "r²SCAN+rVV10, from cells of slightly less and more volume with the shape and atoms relaxed, at 0 K", "program": "dft", "known_error": "In our tests of r²SCAN on nine mostly stiff crystals without moments, the gap's dE/d ln V was on average 1.0 eV from the measured one and its dE/dP 7 meV per GPa, though a soft crystal's error per GPa can be many times that."}, "caution": "The crystal's structure or ground state is in some doubt; see the notes after the results.", "structure": {"cell": {"a": 6.083}, "sites": [["In", "4a", 0, 0, 0], ["As", "4c", 0.25, 0.25, 0.25]], "relaxed_in": "r²SCAN+rVV10", "starting_structure": "a measured one from the Crystallography Open Database"}, "values": {"gap_slope_with_pressure_meV_per_GPa": 90.6, "gap_slope_with_log_volume_eV": -5.41, "least_direct_gap_slope_with_log_volume_eV": -5.41, "hydrostatic_bulk_modulus_GPa": 59.6}, "measured": ["The measured bulk modulus is 57.9 GPa, from the elastic constants, on a single crystal (quoted by Toher et al., arXiv:1611.05714, 2016).", "Crystals usually soften as they warm, so a modulus that is measured at room temperature tends to lie below the true one at 0 K.", "Measured: bulk modulus 57.9 GPa (zincblende).", "Measured: bulk modulus 58 GPa.", "Measured: bulk modulus 59.2 GPa (4-coordinated).", "Measured: pressure slope of the gap 100 meV/GPa (zincblende, 300 K).", "Measured: pressure slope of the gap 100 meV/GPa (direct gap).", "Measured: pressure slope of the gap 98 meV/GPa."], "ground_state": {"method": "r²SCAN+rVV10", "program": "dft", "energy_above_hull_meV_per_atom": 0, "band_gap_eV": 0.13, "magnetic_order": "none"}, "notes_on_the_results": {"notes": ["With 1% less and more volume (steps of 0.01 in ln V), and the shape and atoms relaxed, the pressure changes by +0.61 and −0.58 GPa, which is a bulk modulus of 59.6 GPa.", "The r²SCAN+rVV10 gap changes by +55 meV when squeezed and by −54 meV when stretched, so dE/d ln V is −5.41 eV and dE/dP is 90.6 meV per GPa.", "The gap stays direct, so the least direct gap has nearly the same slope.", "The remaining notes are on the crystal's structure and ground state.", "In r²SCAN+rVV10, a gap as narrow as this crystal's is often half the real one, or less."]}, "run_times": {"this_property": ["r²SCAN+rVV10 relaxation in a fixed cell, 3 runs (2 atoms, 9×9×9 k-mesh, 1 step): 5 to 6 s each on 4 vCPUs, summing to 17 s.", "r²SCAN+rVV10 single point with band energies, 2 runs (2 atoms): 4 s (7×7×7 k-mesh, bands at 83 k-points) and 7 s (9×9×9 k-mesh, bands at 132 k-points) on 4 vCPUs (Intel Xeon).", "Together these used 1.9 vCPU-minutes."]}}